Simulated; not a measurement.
{"formula": "Rh5Al2As", "space_group": "Pbam", "property": "electric field gradients and quadrupole couplings", "method": {"name": "r²SCAN", "program": "dft", "known_error": "In our tests on 74 crystals, 83 quadrupole couplings of various elements lay typically 10% from the measured ones, and within 25% four times in five, though small ones can be far off."}, "notes": ["The gradients are for atoms at rest. Vzz is the tensor's principal value of largest size. A coupling is the size of eQVzz/h, for the isotope's tabulated quadrupole moment Q (Stone, IAEA, INDC(NDS)-0833, 2021). A site's number counts its element's sites in the structure's order."], "caution": "Some of these results are doubtful; see the notes after them.", "structure": {"cell": {"a": 5.365, "b": 10.124, "c": 4.038}, "sites": [["Rh", "2a", 0, 0, 0], ["Rh", "4g", 0.1327, 0.2738, 0], ["Rh", "4h", 0.1681, 0.6051, 0.5], ["Al", "4h", 0.1216, 0.8532, 0.5], ["As", "2c", 0, 0.5, 0]], "relaxed_in": "r²SCAN", "starting_structure": "a calculated one, made by putting other elements into a structure from the Materials Project or the Crystallography Open Database and relaxing it with the learned potential PET-OMat"}, "values": {"sites": {"Rh1": {"Vzz_1e21_V_per_m2": 5.07, "asymmetry": 0.07}, "Rh2": {"Vzz_1e21_V_per_m2": 4.27, "asymmetry": 0.23}, "Rh3": {"Vzz_1e21_V_per_m2": 2.08, "asymmetry": 0.95}, "Al": {"Vzz_1e21_V_per_m2": 2.08, "asymmetry": 0.07, "isotope": "27Al", "quadrupole_coupling_size_MHz": 7.36, "highest_NQR_line_MHz": 2.21}, "As": {"Vzz_1e21_V_per_m2": 9.31, "asymmetry": 0.14, "Vzz_axis": "along a (towards a neighbouring Rh)", "isotope": "75As", "quadrupole_coupling_size_MHz": 70.0, "highest_NQR_line_MHz": 35.1}}}, "ground_state": {"method": "r²SCAN", "program": "dft", "energy_above_hull_meV_per_atom": 47, "magnetic_order": "none"}, "notes_on_the_results": {"notes": ["Among the atoms of As, Vzz lies along 2 different directions.", "By Löwdin's projections, As's p orbital along the axis of Vzz holds 1.08 electrons, and the two across it 1.14 each on average. These counts move charge from anions to cations, so they compare only between sites with like neighbours, and to about 0.03 electron. In our tests an imbalance of under 0.2 electron followed the gradient poorly.", "At Rh1, Rh2, Rh3 and Al, a coarser mesh of k-points may change the gradient by up to a quarter, or by 0.04 × 10²¹ V/m² where it is small.", "Where the asymmetry is near 1, Vzz's sign and axis say little."]}, "run_times": {"this_property": ["r²SCAN single point with electric field gradients, 2 runs (16 atoms): 12 s (400 k-points) and 19 s (864 k-points) on 16 vCPUs (AMD EPYC).", "r²SCAN single point (16 atoms, 400 k-points): 18 s on 16 vCPUs (AMD EPYC).", "Together these used 13 vCPU-minutes."]}}